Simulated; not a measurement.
{"formula": "AgCd2AlTe4", "space_group": "I-42m", "property": "point defect", "of": {"defect": "N on Te's site"}, "method": {"name": "HSE06 supercell at one k-point, with the atoms held where r²SCAN+rVV10 left them after a search in PBEsol, and corrected for its size", "program": "VASP 6.6.1, with our DFT code for the band gap and the permittivities, and pydefect 0.10.1 for the correction", "known_error": "Only two deep acceptors' levels were checked, which were 0.06 and 0.13 eV deeper than measured."}, "notes": ["Charges from +1 to −1 were calculated, in a supercell of 48 atoms whose images lie 11.9 Å apart. There, at one mean-value k-point, away from Γ, VASP relaxed eight defect structures with PBEsol, and then, with r²SCAN+rVV10, the best at each charge that the defect held. A relaxation stops, often at its first step in the second functional, once it is predicted to gain under 4 meV more in the first or 8 meV in the second, and that gain is counted. One that runs out of steps may have up to 50 meV left. The size correction (after Kumagai and Oba) uses a static permittivity of 9.9 to 10.2 by axis.", "Only the nearest neighbours are listed, so longer bonds may be left out.", "A shallow level's depth isn't the hybrid's own, since the model takes its mass and permittivity from the study in r²SCAN.", "The remaining notes are on the crystal's structure and ground state.", "r²SCAN+rVV10 puts Cu's and Ag's filled d levels too high, so such a compound's gap is typically 0.6 to 1.1 eV too narrow, and can close.", "With spin–orbit coupling a gap in r²SCAN+rVV10 is usually too narrow, so it needn't be nearer the real one than the gap without."], "structure": {"cell": {"a": 6.43, "c": 12.526}, "sites": [["Ag", "2a", 0, 0, 0], ["Cd", "4d", 0, 0.5, 0.25], ["Al", "2b", 0, 0, 0.5], ["Te", "8i", 0.2391, 0.2391, 0.3825]], "relaxed_in": "r²SCAN+rVV10", "starting_structure": "a calculated one, made by putting other elements into a structure from the Materials Project or the Crystallography Open Database and relaxing it with the learned potential PET-OMat"}, "values": {"host_band_gap_eV": 1.82, "stable_charges": [0, -1], "transition_levels": [{"charges": "0/-1", "above_valence_band_eV": 0.06, "below_conduction_band_eV": 1.77, "kind": "shallow acceptor"}]}, "ground_state": {"method": "r²SCAN+rVV10", "program": "our DFT code", "energy_above_hull_meV_per_atom": 1, "magnetic_order": "none"}, "notes_on_the_results": {"notes": ["VASP then ran HSE06 on three of the defect's structures and on the perfect cell, with the atoms held. Those are the states that were stable in r²SCAN or might become so, and the hybrid hasn't tested any other charge. The valence-band top is the perfect cell's highest level, moved by r²SCAN's step from its k-point to the true top, and the gap of 1.8 eV is HSE06's by our DFT code. These values leave out spin–orbit coupling, which narrows the ground state's gap by 0.20 eV.", "As the Fermi level rises through the gap, the defect's charge goes from 0 to −1. (0/−1) is shallow: no deeper state of its hole was found, and a hydrogen-like model with a calculated band mass of 0.42 free-electron masses binds it by roughly 0.056 eV. No positive state was found to be stable in the gap.", "Counting from the valence-band top, the study from r²SCAN+rVV10's energies, in the same gap, has (0/−1) shallow, about 0.056 eV from the valence-band top by a hydrogen-like model.", "At a charge of −1, it has 1 Al at 1.81 Å, 2 Cd at 2.21 Å and 1 Ag at 2.26 Å, where Te had 1 Al at 2.63 Å, 1 Ag at 2.79 Å and 2 Cd at 2.82 Å, and lies 0.3 Å off the site, and one Ag atom has moved 0.9 Å towards the defect's site.", "These further numbers aren't settled. Another state at a charge of 0 isn't counted, since some of the charge is in a band. If it is counted, then by HSE06's own states, at 0 and −1, (0/−1) lies 0.06 eV above the valence-band top. The energy of so spread a hole depends on the cell. At its one k-point, the perfect crystal's highest filled level lies 0.20 eV below the valence-band top, and the hole gains up to 0.08 eV by exchange with itself."]}, "run_times": {"this_property": ["Our DFT code, r²SCAN single point, 2 runs (8 atoms): 5 s (32 k-points) and 8 s (147 k-points) on 4 vCPUs.", "Our DFT code, r²SCAN single point with band energies, 3 runs (8 atoms): from 6 s (32 k-points, bands at 3 k-points) to 9 s (75 k-points, bands at 4 k-points) on 4 vCPUs, summing to 24 s.", "Our DFT code, HSE06 single point with band energies (8 atoms, 75 k-points, bands at 1 k-point): 62 s on 16 vCPUs (AMD EPYC).", "Our DFT code, r²SCAN DFPT Γ-point phonons, permittivity and Born charges with their ground state (8 atoms, 5×5×5 k-mesh, further k-points of its own for the field's response): 63 s on 16 vCPUs (AMD EPYC).", "pydefect, finite-size charge corrections, 8 runs: 2 to 3 s each on 4 vCPUs, summing to 18 s.", "Its runs, timed or not, include those on the perfect crystal, and the semilocal search for the defect's structures."]}}